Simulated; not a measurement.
{"subject": "Diffusion of Mo along the coincidence interface of Ir(111) with β-Si3N4(0001)", "series": ["Solutes and the host's own atoms diffusing along the coincidence interface of Ir(111) with β-Si3N4(0001), in which the moving element changes", "Diffusion of Mo along interfaces of Ir (fcc), in which the liner or cap changes"], "method": "Plane-wave PAW r²SCAN, at a cutoff of 570 eV, with no spin–orbit coupling, zero-point energy, tunnelling or entropy. The periodic cell has 293 sites and one defect, 13.6 Å from its images. Its size is fixed, as are the atoms at its second interface, 10.9 Å away through the Ir and 12.0 Å on the other side. The perfect crystal's cell has 108 sites, and meshes that are about as dense. A learned potential proposed the defect's forms and the hops between them, some of several atoms at once, from 4.4 Å into the Ir, where heights are negative, to 1.0 Å beyond the interface. The guest wasn't tried on the sites of the Si3N4 or inside that, where it may lie lower. An optimiser of ours then relaxed on r²SCAN's forces the forms that might be lowest, and the forms and saddles of the lowest routes, aiming at 0.03 eV/Å, on 2 k-points and with a Gaussian smearing of 0.25 eV. Those runs had no spin. It passed by those of the host's hops that the potential, corrected by the case's DFT results, put about 0.3 eV or more under their route's top. For some lesser hop it found only a path that stays under the route's top, and no saddle. Hops in which atoms pass from site to site in a ring round the cell were left out. Each relaxed hop was traced from end to end, in steps that move no atom by more than about 1 Å, so a short one may have no points but its ends and its top. No frequencies were calculated. Each energy is a single point on 16 k-points, with a search for lower electronic states, extrapolated from a smearing of 0.15 eV. There the program solves a few k-points and interpolates to the rest, and the search's trials take a coarser mesh. The other methods are such single points on r²SCAN's deciding structures, on 16 k-points, scaled to their own volume of Ir: PBEsol (480 eV, lengths × 0.9959) and RPBE (480 eV, lengths × 1.011). Lengths, charges and moments are r²SCAN's. A route is a chain of hops that carries Mo on without end, at least partly along the named direction, and its migration barrier is its highest point over that defect's lowest form. A guest and its vacancy or extra atom travel together, within about half the cell's width, so routes on which they part are left out. Each activation energy counts from the lowest state in its own cell, so where the interface binds the mover it can have a higher one than the crystal and still carry more. An activation energy adds the cost of forming that defect from the lowest state of Mo in the same cell, with the host's atoms taken from or given to the perfect crystal.", "known_errors": "In random cases without a gap, a second search, twice as hard and on another potential, changed the easiest direction's value by 0.03 eV on average (2% of the mean value), and by over 0.1 eV in 4 of 32, and the other direction's by 0.02 eV on average (1% of the mean value), and by over 0.1 eV in 3 of 32. In tests, mostly of metals' grain boundaries, a new search in a cell of about twice the area changed the easiest direction's value by 0.15 eV on average (8% of the mean value), and by over 0.1 eV in 7 of 12, and the other direction's by 0.13 eV on average (6% of the mean value), and by over 0.1 eV in 3 of 11. One ordered boundary or interface at 0 K isn't a real one, which is more disordered and has many routes.", "lab_check": "This sort missed its lab check, of activation energies along wires' interfaces. Differences between liners or caps were off by 0.39 eV, or 128% of their measured size. Real liners and caps are often amorphous, and ours are crystals.", "clean_interface": {"method": "r²SCAN", "surface_cells_of_wire_and_partner": [25, 3], "angle_between_their_shortest_lattice_vectors_deg": 30.0, "wire_strain_percent": 0, "partner_principal_strains_percent": [3.2, 3.2], "wire_thickness_A": 10.9, "partner_thickness_A": 12.0, "wire_atoms_in_a_full_layer": 25, "wire_atoms_added_at_the_interface": 0, "wires_outer_layers": [{"atoms": 25, "spacing_from_the_partners_first_layer_A": 2.03}], "pairs_across_the_interface": {"Ir-N": {"shortest_A": 2.04, "within_2.54_A": {"pairs_per_nm2": 9.4, "mean_A": 2.15}}, "Ir-Si": {"shortest_A": 2.26, "within_3.02_A": {"pairs_per_nm2": 13.7, "mean_A": 2.55}}}, "work_of_parting_one_layer_within_the_wire_J_m2": 4.24, "found_by": "learned potentials' searches over translations and the number of the wire's atoms, with the lowest forms relaxed in r²SCAN. The orientation and termination were chosen, and the interface was kept sharp."}, "doubts": ["Some of these results are doubtful; see the notes after them."], "in_the_perfect_crystal": [{"defect": "Mo on a site", "searched": {"PET-MAD": {"starts": 5, "forms": 1}, "r²SCAN": {"forms": 1}}, "forms": [{"form": "A", "Mo": {"neighbours_A": {"Ir": [2.7, 2.7, 2.7, 2.7, 2.7, 2.7, 2.7, 2.7, 2.7, 2.7, 2.7, 2.71]}, "next_atom_beyond_those_A": 3.84, "Voronoi_volume_A3": 14.0, "from_the_nearest_Ir_site_A": 0.0, "Bader_charge_e": 1.23}, "over_the_lowest_form_eV": {"r²SCAN": 0.0}}], "lowest_form_over_the_lowest_state_of_Mo_here_eV": {"r²SCAN": 0.0, "PBEsol": 0.0, "RPBE": 0.0}}, {"defect": "Mo in place of Ir, with one Ir vacancy", "searched": {"PET-MAD": {"starts": 20, "forms": 6, "paths": 12}, "r²SCAN": {"forms": 4, "paths": 2}}, "forms": [{"form": "A", "Mo": {"neighbours_A": {"Ir": [2.68, 2.68, 2.68, 2.68, 2.71, 2.71, 2.71, 2.72, 2.72, 2.72, 2.72, 2.76]}, "next_atom_beyond_those_A": 3.82, "Voronoi_volume_A3": 14.0, "from_the_nearest_Ir_site_A": 0.04, "Bader_charge_e": 1.24}, "emptiest_Ir_site_before_it_was_emptied": {"neighbours_A": {"Ir": [2.72, 2.72, 2.72, 2.72, 2.72, 2.72, 2.72, 2.72, 2.72, 2.72, 2.72, 2.72]}, "next_atom_beyond_those_A": 3.84, "Voronoi_volume_A3": 14.2}, "nearest_atom_to_that_site_now_A": 2.68, "Mo_to_that_A": 5.39, "over_the_lowest_form_eV": {"r²SCAN": 0.0}}, {"form": "B", "Mo": {"neighbours_A": {"Ir": [2.7, 2.7, 2.7, 2.7, 2.7, 2.7, 2.7, 2.71, 2.71, 2.71, 2.71, 2.71]}, "next_atom_beyond_those_A": 3.84, "Voronoi_volume_A3": 14.0, "from_the_nearest_Ir_site_A": 0.0, "Bader_charge_e": 1.23}, "emptiest_Ir_site_before_it_was_emptied": {"neighbours_A": {"Ir": [2.72, 2.72, 2.72, 2.72, 2.72, 2.72, 2.72, 2.72, 2.72, 2.72, 2.72, 2.72]}, "next_atom_beyond_those_A": 3.84, "Voronoi_volume_A3": 14.2}, "nearest_atom_to_that_site_now_A": 2.66, "Mo_to_that_A": 7.19, "over_the_lowest_form_eV": {"r²SCAN": 0.05}}, {"form": "C", "Mo": {"neighbours_A": {"Ir": [2.66, 2.66, 2.66, 2.66, 2.69, 2.69, 2.71, 2.73, 2.73, 2.73, 2.73]}, "next_atom_beyond_those_A": 3.77, "Voronoi_volume_A3": 15.0, "from_the_nearest_Ir_site_A": 0.05, "Bader_charge_e": 1.23}, "emptiest_Ir_site_before_it_was_emptied": {"neighbours_A": {"Ir": [2.72, 2.72, 2.72, 2.72, 2.72, 2.72, 2.72, 2.72, 2.72, 2.72, 2.72, 2.72]}, "next_atom_beyond_those_A": 3.84, "Voronoi_volume_A3": 14.2}, "nearest_atom_to_that_site_now_A": 2.67, "Mo_to_that_A": 2.67, "over_the_lowest_form_eV": {"r²SCAN": 0.25}}], "lowest_form_over_the_lowest_state_of_Mo_here_eV": {"r²SCAN": 1.59, "PBEsol": 1.84, "RPBE": 1.51}, "main_hops": [{"hop": 1, "between_forms": ["C", "C"], "atoms_that_move_A": [["Mo", 2.61]], "Mo_at_the_top": {"neighbours_A": {"Ir": [2.46, 2.46, 2.46, 2.46, 2.94, 2.95, 2.95, 2.95]}, "next_atom_beyond_those_A": 3.58, "Voronoi_volume_A3": 17.7, "Bader_charge_e": 1.22, "moment_muB": 0.59}, "top_over_its_two_ends_eV": {"r²SCAN": [2.79, 2.79]}, "top_over_the_lowest_form_eV": {"r²SCAN": 3.04}}], "lowest_route_in_any_direction": {"hops_in_a_repeat": 5, "repeat_A": 2.72, "highest_hop": 1, "migration_barrier_eV": {"r²SCAN": 3.04, "PBEsol": 3.12, "RPBE": 2.86}}}, {"defect": "Mo as an interstitial, or on a site beside an interstitial Ir atom", "not_calculated": "The learned potential put this defect's forms, and any routes that it found, over 1 eV above another's."}], "at_the_interface": [{"defect": "Mo on a site", "searched": {"PET-MAD": {"starts": 66, "forms": 49}, "r²SCAN": {"forms": 5}}, "forms": [{"form": "A", "Mo": {"height_A": -0.88, "neighbours_A": {"N": [2.0]}, "next_atom_beyond_those_A": 2.58, "Voronoi_volume_A3": 13.9, "from_the_nearest_Ir_site_A": 0.06, "Bader_charge_e": 1.4}, "over_the_lowest_form_eV": {"r²SCAN": 0.0}}, {"form": "B", "Mo": {"height_A": -3.15, "neighbours_A": {"Ir": [2.67, 2.67, 2.67, 2.69, 2.7, 2.71, 2.71, 2.72, 2.73, 2.74, 2.77, 2.77]}, "next_atom_beyond_those_A": 3.77, "Voronoi_volume_A3": 14.1, "from_the_nearest_Ir_site_A": 0.07, "Bader_charge_e": 1.26}, "over_the_lowest_form_eV": {"r²SCAN": 0.05}}], "lowest_form_over_the_lowest_state_of_Mo_here_eV": {"r²SCAN": 0.0, "PBEsol": 0.0, "RPBE": 0.0}}, {"defect": "Mo in place of Ir, with one Ir vacancy", "searched": {"PET-MAD": {"starts": 422, "forms": 457, "paths": 573}, "r²SCAN": {"forms": 54, "paths": 22, "further_tops_looked_at": 15}}, "forms": [{"form": "A", "Mo": {"height_A": -3.18, "neighbours_A": {"Ir": [2.59, 2.64, 2.67, 2.7, 2.71, 2.71, 2.72, 2.72, 2.73, 2.74, 2.76, 2.77]}, "next_atom_beyond_those_A": 3.78, "Voronoi_volume_A3": 14.0, "from_the_nearest_Ir_site_A": 0.09, "Bader_charge_e": 1.25}, "emptiest_Ir_site_before_it_was_emptied": {"height_A": -1.27, "neighbours_A": {"Si": [2.26], "Ir": [2.55, 2.6, 2.64, 2.66, 2.67, 2.67, 2.68, 2.74, 2.85], "N": [2.89, 2.95]}, "next_atom_beyond_those_A": 3.65, "Voronoi_volume_A3": 13.4}, "nearest_atom_to_that_site_now_A": 2.07, "Mo_to_that_A": 3.66, "over_the_lowest_form_eV": {"r²SCAN": 0.0}}, {"form": "B", "Mo": {"height_A": -0.91, "neighbours_A": {"N": [1.98]}, "next_atom_beyond_those_A": 2.61, "Voronoi_volume_A3": 14.8, "from_the_nearest_Ir_site_A": 0.06, "Bader_charge_e": 1.38}, "emptiest_Ir_site_before_it_was_emptied": {"height_A": -0.95, "neighbours_A": {"N": [2.08]}, "next_atom_beyond_those_A": 2.63, "Voronoi_volume_A3": 14.0}, "nearest_atom_to_that_site_now_A": 2.11, "Mo_to_that_A": 2.83, "over_the_lowest_form_eV": {"r²SCAN": 1.27}}, {"form": "C", "Mo": {"height_A": -0.05, "neighbours_A": {"N": [1.96, 1.96], "Ir": [2.35, 2.46], "Si": [2.48]}, "next_atom_beyond_those_A": 3.03, "Voronoi_volume_A3": 15.3, "from_the_nearest_Ir_site_A": 1.54, "Bader_charge_e": 1.62}, "emptiest_Ir_site_before_it_was_emptied": {"height_A": -0.96, "neighbours_A": {"N": [2.06]}, "next_atom_beyond_those_A": 2.62, "Voronoi_volume_A3": 13.7}, "nearest_atom_to_that_site_now_A": 1.85, "Mo_to_that_A": 1.85, "over_the_lowest_form_eV": {"r²SCAN": 2.81}}], "lowest_form_over_the_lowest_state_of_Mo_here_eV": {"r²SCAN": 0.41, "PBEsol": 0.29, "RPBE": 0.35}, "main_hops": [{"hop": 1, "between_forms": ["one that isn't listed", "one that isn't listed"], "atoms_that_move_A": [["Mo", 2.53]], "Mo_at_the_top": {"height_A": -0.92, "neighbours_A": {"N": [1.89]}, "next_atom_beyond_those_A": 2.38, "Voronoi_volume_A3": 17.6, "Bader_charge_e": 1.39}, "top_over_the_lowest_form_eV": {"r²SCAN": 3.33}}, {"hop": 2, "between_forms": ["B", "C"], "atoms_that_move_A": [["Mo", 1.81]], "Mo_at_the_top": {"height_A": -0.42, "neighbours_A": {"N": [1.93]}, "next_atom_beyond_those_A": 2.36, "Voronoi_volume_A3": 15.8, "Bader_charge_e": 1.5}, "top_over_its_two_ends_eV": {"r²SCAN": [2.11, 0.56]}, "top_over_the_lowest_form_eV": {"r²SCAN": 3.37}}, {"hop": 3, "between_forms": ["one that isn't listed", "one that isn't listed"], "atoms_that_move_A": [["Ir", 2.83]], "Ir_at_the_top": {"height_A": -0.98, "neighbours_A": {"N": [2.13], "Mo": [2.37], "Ir": [2.49, 2.54]}, "next_atom_beyond_those_A": 2.81, "Voronoi_volume_A3": 17.4, "Bader_charge_e": 0.06}, "top_over_the_lowest_form_eV": {"r²SCAN": 3.39}}, {"hop": 4, "between_forms": ["one that isn't listed", "one that isn't listed"], "atoms_that_move_A": [["Ir", 2.49]], "Ir_at_the_top": {"height_A": -0.84, "neighbours_A": {"N": [1.94], "Mo": [2.31], "Ir": [2.57, 2.72]}, "next_atom_beyond_those_A": 3.15, "Voronoi_volume_A3": 17.8, "Bader_charge_e": 0.12}, "top_over_the_lowest_form_eV": {"r²SCAN": 3.4}}], "lowest_route_along_[-101]": {"hops_in_a_repeat": 38, "repeat_A": {"[-101]": 6.8, "[1-21]": 11.77}, "highest_hop": 4, "migration_barrier_eV": {"r²SCAN": 3.4, "PBEsol": 3.72, "RPBE": 3.17}}, "lowest_route_along_[1-21]": {"hops_in_a_repeat": 38, "repeat_A": {"[-101]": 6.8, "[1-21]": 11.77}, "highest_hop": 4, "migration_barrier_eV": {"r²SCAN": 3.4, "PBEsol": 3.72, "RPBE": 3.17}}}, {"defect": "Mo as an interstitial, or on a site beside an interstitial Ir atom", "searched": {"PET-MAD": {"starts": 314, "forms": 171, "paths": 476}, "r²SCAN": {"forms": 23, "paths": 12, "further_tops_looked_at": 5}}, "forms": [{"form": "A", "Mo": {"height_A": 0.72, "neighbours_A": {"N": [1.89, 1.97]}, "next_atom_beyond_those_A": 2.29, "Voronoi_volume_A3": 13.8, "from_the_nearest_Ir_site_A": 2.13, "Bader_charge_e": 1.57}, "host_atoms_well_off_their_sites": 2, "over_the_lowest_form_eV": {"r²SCAN": 0.0}}, {"form": "B", "Mo": {"height_A": -0.78, "neighbours_A": {"N": [1.87]}, "next_atom_beyond_those_A": 2.68, "Voronoi_volume_A3": 14.4, "from_the_nearest_Ir_site_A": 0.12, "Bader_charge_e": 1.45}, "Ir_atom_farthest_off_a_site": {"height_A": 0.83, "neighbours_A": {"N": [2.02, 2.05, 2.21], "Si": [2.3], "Ir": [2.44]}, "next_atom_beyond_those_A": 2.65, "Voronoi_volume_A3": 13.8, "from_the_nearest_Ir_site_A": 2.28}, "Mo_to_that_A": 3.12, "host_atoms_well_off_their_sites": 2, "over_the_lowest_form_eV": {"r²SCAN": 0.14}}, {"form": "C", "Mo": {"height_A": -0.84, "neighbours_A": {"N": [2.07]}, "next_atom_beyond_those_A": 2.59, "Voronoi_volume_A3": 13.8, "from_the_nearest_Ir_site_A": 0.11, "Bader_charge_e": 1.37}, "Ir_atom_farthest_off_a_site": {"height_A": 1.01, "neighbours_A": {"N": [2.04, 2.11]}, "next_atom_beyond_those_A": 2.35, "Voronoi_volume_A3": 13.6, "from_the_nearest_Ir_site_A": 2.32}, "Mo_to_that_A": 2.6, "host_atoms_well_off_their_sites": 1, "over_the_lowest_form_eV": {"r²SCAN": 1.85}}, {"form": "D", "Mo": {"height_A": -1.15, "neighbours_A": {"Ir": [2.58, 2.59, 2.61, 2.61, 2.63, 2.64, 2.67, 2.78, 2.86], "N": [3.14]}, "next_atom_beyond_those_A": 3.54, "Voronoi_volume_A3": 16.2, "from_the_nearest_Ir_site_A": 0.05, "Bader_charge_e": 1.17}, "Ir_atom_farthest_off_a_site": {"height_A": 0.77, "neighbours_A": {"N": [1.99, 2.33], "Ir": [2.47, 2.48], "Si": [2.62]}, "next_atom_beyond_those_A": 2.72, "Voronoi_volume_A3": 15.9, "from_the_nearest_Ir_site_A": 2.15}, "Mo_to_that_A": 4.52, "host_atoms_well_off_their_sites": 1, "over_the_lowest_form_eV": {"r²SCAN": 2.53}}], "lowest_form_over_the_lowest_state_of_Mo_here_eV": {"r²SCAN": 0.83, "PBEsol": 0.88, "RPBE": 0.82}, "main_hops": [{"hop": 1, "between_forms": ["C", "D"], "atoms_that_move_A": [["Ir", 2.76], ["Mo", 2.69], ["Ir", 2.6], ["Ir", 2.16]], "Mo_at_the_top": {"height_A": -0.78, "neighbours_A": {"N": [2.07], "Ir": [2.29, 2.35, 2.43, 2.55, 2.66]}, "next_atom_beyond_those_A": 3.0, "Voronoi_volume_A3": 14.8, "Bader_charge_e": 1.35}, "top_over_its_two_ends_eV": {"r²SCAN": [3.2, 2.51]}, "top_over_the_lowest_form_eV": {"r²SCAN": 5.04}}], "lowest_route_along_[-101]": {"hops_in_a_repeat": 18, "repeat_A": {"[-101]": 6.8, "[1-21]": 11.77}, "highest_hop": 1, "migration_barrier_eV": {"r²SCAN": 5.04, "PBEsol": 5.47, "RPBE": 4.75}}, "lowest_route_along_[1-21]": {"hops_in_a_repeat": 18, "repeat_A": {"[-101]": 6.8, "[1-21]": 11.77}, "highest_hop": 1, "migration_barrier_eV": {"r²SCAN": 5.04, "PBEsol": 5.47, "RPBE": 4.75}}}], "result": {"in the perfect crystal": {"carried_in_r²SCAN_by": "Mo in place of Ir, with one Ir vacancy", "activation_energy_eV": {"r²SCAN": 4.63, "PBEsol": 4.96, "RPBE": 4.38}}, "along [-101]": {"carried_in_r²SCAN_by": "Mo in place of Ir, with one Ir vacancy", "activation_energy_eV": {"r²SCAN": 3.81, "PBEsol": 4.01, "RPBE": 3.52}}, "along [1-21]": {"carried_in_r²SCAN_by": "Mo in place of Ir, with one Ir vacancy", "activation_energy_eV": {"r²SCAN": 3.81, "PBEsol": 4.01, "RPBE": 3.52}}, "segregation_energy_eV_negative_if_bound": {"r²SCAN": -0.34, "PBEsol": -0.29, "RPBE": -0.3}, "easiest_top_over_the_lowest_state_in_the_perfect_crystal_eV": {"r²SCAN": 3.47, "PBEsol": 3.72, "RPBE": 3.23}, "easiest_direction_less_the_perfect_crystal_eV": {"r²SCAN": -0.82, "PBEsol": -0.95, "RPBE": -0.85}, "agreement": "The methods agree on the sign. In r²SCAN, PBEsol and RPBE the activation energy is lower along the interface. They span 0.13 eV, or 14% of the largest.", "with_the_segregation_energy_counted": {"about": "That difference plus the segregation energy is the change in the activation energy of the flux of Mo, while it's dilute and in equilibrium with the perfect crystal. A strongly bound one soon fills its sites, and then gains less.", "easiest_direction_less_the_perfect_crystal_eV": {"r²SCAN": -1.16, "PBEsol": -1.24, "RPBE": -1.15}, "agreement": "The methods agree on the sign. In r²SCAN, PBEsol and RPBE that flux has a lower activation energy along the interface. They span 0.09 eV, or 7% of the largest."}, "log10_rates": {"about": "The common logarithm of (kT/h) exp(−E/kT), per second, with that activation energy as E. The prefactor is assumed, and entropies and correlation are left out, so it may be off by a few powers of ten.", "at_100_C": {"easiest direction": {"r²SCAN": -38.6, "PBEsol": -41.3, "RPBE": -34.7, "spread": 6.6}, "perfect crystal": {"r²SCAN": -49.6, "PBEsol": -54.1, "RPBE": -46.3, "spread": 7.8}}, "at_400_C": {"easiest direction": {"r²SCAN": -15.4, "PBEsol": -16.9, "RPBE": -13.2, "spread": 3.7}, "perfect crystal": {"r²SCAN": -21.5, "PBEsol": -24.0, "RPBE": -19.6, "spread": 4.4}}}}, "structures": {"of": "Mo in place of Ir, with one Ir vacancy, at the interface, relaxed in r²SCAN", "cell_A": [[13.5935, 0.0, 0.0], [-6.7967, 11.7723, 0.0], [-0.6622, -0.2067, 22.9038]], "interface_at_z_A": 11.45, "symbols": "Si Si Si N N N N Si Si Si N N N N Si Si Si N N N N Si Si Si N N N N Si Si Si N N N N Si Si Si N N N N Ir Ir Ir Ir Ir Ir Ir Ir Ir Ir Ir Ir Ir Ir Ir Ir Ir Ir Ir Ir Ir Ir Ir Ir Ir Si Si Si N N N N Si Si Si N N N N Si Si Si N N N N Si Si Si N N N N Si Si Si N N N N Si Si Si N N N N Si Si Si N N N N Si Si Si N N N N Si Si Si N N N N Si Si Si N N N N Si Si Si N N N N Si Si Si N N N N Si Si Si N N N N Si Si Si N N N N Si Si Si N N N N Si Si Si N N N N Si Si Si N N N N Si Si Si N N N N Ir Ir Ir Ir Ir Ir Ir Ir Ir Ir Ir Ir Ir Ir Ir Ir Ir Ir Ir Ir Ir Ir Ir Ir Ir Ir Ir Ir Ir Ir Ir Ir Ir Ir Ir Ir Ir Ir Ir Ir Ir Ir Ir Ir Ir Ir Ir Ir Ir Ir Ir Ir Ir Ir Ir Ir Ir Ir Ir Ir Ir Ir Ir Ir Ir Ir Ir Ir Ir Ir Ir Ir Ir Ir Ir Ir Ir Ir Ir Ir Ir Ir Ir Ir Ir Ir Ir Ir Ir Ir Ir Ir Ir Ir Ir Ir Ir Ir Mo", "lowest_form_A": [[5.61, 6.45, 21.14], [5.18, 9.52, 21.12], [2.74, 7.61, 21.11], [4.51, 7.86, 21.19], [11.26, 1.14, 21.0], [6.98, 1.46, 20.96], [1.95, 9.21, 21.02], [-1.27, 10.36, 20.98], [5.24, 1.58, 21.0], [2.8, -0.15, 21.0], [4.52, 0.0, 20.96], [4.64, 4.96, 21.06], [0.15, 5.29, 21.01], [2.03, 1.41, 20.97], [-1.24, 2.53, 21.11], [-1.59, 5.54, 21.11], [9.57, 3.73, 21.11], [-2.28, 3.93, 21.22], [-2.25, 8.92, 20.96], [6.96, 9.41, 21.05], [8.92, 5.37, 21.01], [7.89, 1.44, 22.43], [1.34, 10.04, 22.41], [10.64, 0.28, 22.38], [8.87, -0.08, 22.37], [2.16, 6.59, 22.36], [6.79, 6.45, 22.38], [4.59, 10.53, 22.36], [1.22, 5.18, 22.38], [1.6, 2.21, 22.44], [4.23, 4.0, 22.45], [2.43, 3.82, 22.38], [-4.42, 10.78, 22.41], [-0.33, 10.41, 22.4], [4.72, 2.36, 22.41], [-5.6, 9.54, 22.44], [8.48, 6.34, 22.39], [-2.73, 8.15, 22.43], [-4.55, 8.06, 22.38], [9.01, 2.8, 22.5], [-0.15, 2.51, 22.5], [-2.12, 6.49, 22.5], [-5.7, 11.15, 1.58], [-0.18, 1.79, 1.44], [-1.62, 4.13, 1.64], [-2.97, 6.34, 1.38], [-4.31, 8.73, 1.58], [-3.0, 11.2, 1.44], [2.47, 1.74, 1.69], [0.95, 4.2, 1.37], [-0.32, 6.56, 1.46], [-1.6, 8.89, 1.68], [-0.25, 11.19, 1.43], [5.17, 1.8, 1.44], [3.69, 4.16, 1.59], [2.48, 6.6, 1.52], [1.13, 8.88, 1.57], [2.54, 11.29, 1.57], [7.84, 1.79, 1.68], [6.49, 4.16, 1.58], [5.15, 6.51, 1.66], [3.84, 8.86, 1.64], [5.26, 11.12, 1.53], [10.74, 1.87, 1.39], [9.22, 4.05, 1.47], [7.77, 6.46, 1.53], [6.52, 8.82, 1.66], [5.83, 6.32, 12.47], [5.26, 9.52, 12.43], [3.26, 6.89, 12.5], [4.8, 7.82, 12.47], [11.61, 1.08, 12.5], [6.89, 1.39, 12.48], [2.16, 9.66, 12.0], [-1.04, 10.34, 12.2], [5.23, 1.77, 12.38], [-4.04, 11.48, 12.41], [4.53, 0.05, 12.28], [4.31, 5.39, 12.64], [0.2, 5.4, 12.51], [1.88, 1.21, 12.48], [-1.13, 2.56, 12.49], [-1.52, 5.5, 12.48], [9.42, 3.76, 12.46], [-2.35, 3.85, 12.51], [-2.1, 8.9, 12.28], [7.04, 9.29, 12.34], [9.03, 5.41, 12.51], [8.01, 1.42, 13.78], [1.62, 10.22, 13.67], [10.9, 0.21, 13.78], [9.12, 0.05, 13.7], [2.28, 6.73, 13.91], [6.7, 6.35, 13.94], [4.79, 10.35, 13.87], [1.21, 5.32, 13.86], [1.54, 2.27, 13.8], [3.96, 4.16, 13.86], [2.25, 3.89, 13.75], [-4.47, 10.67, 13.88], [-0.16, 10.31, 13.74], [4.73, 2.58, 13.84], [-5.52, 9.29, 13.78], [8.46, 6.27, 13.86], [-2.69, 8.06, 13.72], [-4.46, 7.89, 13.74], [9.0, 2.87, 13.88], [-0.17, 2.57, 13.93], [-2.03, 6.43, 13.86], [5.61, 6.4, 15.32], [5.29, 9.47, 15.28], [2.78, 7.68, 15.27], [4.56, 7.84, 15.24], [11.37, 1.05, 15.27], [7.03, 1.45, 15.26], [2.07, 9.31, 15.16], [-1.18, 10.34, 15.19], [5.27, 1.65, 15.25], [-4.0, 11.59, 15.27], [4.57, 0.02, 15.18], [4.55, 4.98, 15.31], [0.22, 5.38, 15.31], [2.05, 1.43, 15.27], [-1.21, 2.5, 15.31], [-1.54, 5.56, 15.3], [9.57, 3.75, 15.3], [-2.26, 3.93, 15.27], [-2.21, 8.89, 15.21], [7.05, 9.29, 15.24], [8.89, 5.38, 15.31], [8.03, 1.44, 16.69], [1.56, 10.16, 16.64], [10.84, 0.19, 16.7], [9.08, 0.01, 16.67], [2.25, 6.84, 16.72], [6.59, 6.4, 16.76], [4.79, 10.34, 16.72], [1.23, 5.38, 16.73], [1.55, 2.31, 16.7], [4.04, 4.12, 16.74], [2.28, 3.94, 16.71], [-4.53, 10.74, 16.71], [-0.2, 10.32, 16.65], [4.78, 2.5, 16.7], [-5.56, 9.29, 16.7], [8.36, 6.24, 16.73], [-2.75, 8.05, 16.66], [-4.51, 7.86, 16.69], [9.06, 2.89, 16.74], [-0.22, 2.48, 16.75], [-2.02, 6.43, 16.73], [5.58, 6.43, 18.2], [5.25, 9.48, 18.18], [2.77, 7.68, 18.17], [4.53, 7.86, 18.19], [11.34, 1.04, 18.14], [7.03, 1.46, 18.13], [2.03, 9.29, 18.11], [-1.21, 10.34, 18.1], [5.26, 1.63, 18.13], [-4.03, 11.6, 18.14], [4.54, 0.01, 18.1], [4.55, 4.98, 18.18], [0.23, 5.4, 18.16], [2.03, 1.44, 18.15], [-1.22, 2.5, 18.19], [-1.54, 5.56, 18.18], [9.56, 3.75, 18.19], [-2.26, 3.94, 18.2], [-2.24, 8.89, 18.11], [7.02, 9.32, 18.15], [8.83, 5.37, 18.17], [8.02, 1.45, 19.57], [1.53, 10.14, 19.57], [10.83, 0.2, 19.58], [9.06, 0.0, 19.61], [2.26, 6.81, 19.61], [6.57, 6.43, 19.64], [4.74, 10.34, 19.61], [1.21, 5.38, 19.6], [1.53, 2.32, 19.58], [4.05, 4.12, 19.62], [2.26, 3.94, 19.64], [-4.54, 10.74, 19.58], [-0.23, 10.33, 19.55], [4.76, 2.5, 19.57], [-5.6, 9.31, 19.6], [8.33, 6.23, 19.6], [-2.77, 8.04, 19.56], [-4.55, 7.86, 19.62], [9.05, 2.9, 19.63], [-0.24, 2.48, 19.64], [-2.03, 6.42, 19.63], [-4.34, 10.4, 3.75], [1.08, 0.99, 3.82], [-0.28, 3.34, 3.79], [-1.63, 5.71, 3.81], [-2.98, 8.04, 3.82], [-1.64, 10.44, 3.75], [3.85, 0.97, 3.76], [2.4, 3.35, 3.81], [1.06, 5.7, 3.64], [-0.27, 8.05, 3.78], [1.09, 10.44, 3.75], [6.48, 0.96, 3.75], [5.14, 3.34, 3.75], [3.76, 5.71, 3.78], [2.42, 8.08, 3.78], [3.82, 10.45, 3.77], [9.24, 1.02, 3.84], [7.9, 3.38, 3.78], [6.52, 5.68, 3.79], [5.16, 8.06, 3.83], [6.54, 10.42, 3.8], [11.96, 1.02, 3.65], [10.61, 3.36, 3.8], [9.27, 5.69, 3.65], [7.9, 8.03, 3.77], [-3.0, 9.63, 5.98], [2.43, 0.21, 6.0], [1.06, 2.56, 6.0], [-0.26, 4.91, 5.97], [-1.63, 7.28, 6.0], [-0.29, 9.64, 6.0], [5.15, 0.22, 6.04], [3.8, 2.55, 6.0], [2.44, 4.93, 5.97], [1.1, 7.28, 6.0], [2.42, 9.64, 5.99], [7.86, 0.21, 5.99], [6.51, 2.55, 5.99], [5.13, 4.9, 5.97], [3.77, 7.28, 6.02], [5.16, 9.63, 6.03], [10.6, 0.2, 6.0], [9.24, 2.58, 6.02], [7.87, 4.93, 5.99], [6.51, 7.26, 6.02], [-5.71, 9.63, 5.98], [-0.3, 0.21, 6.01], [-1.65, 2.54, 5.98], [-3.01, 4.93, 5.99], [-4.38, 7.26, 5.96], [-1.66, 8.89, 8.22], [-3.0, 11.18, 8.18], [2.47, 1.76, 8.24], [1.08, 4.15, 8.2], [-0.27, 6.49, 8.17], [1.05, 8.83, 8.21], [3.79, 4.12, 8.17], [2.39, 6.51, 8.36], [3.75, 8.85, 8.21], [2.42, 11.19, 8.19], [7.88, 1.79, 8.21], [6.51, 4.12, 8.17], [5.13, 6.46, 8.18], [6.49, 8.84, 8.23], [5.14, 11.17, 8.33], [10.64, 1.78, 8.23], [9.24, 4.15, 8.23], [7.89, 6.54, 8.26], [-4.38, 8.82, 8.23], [-5.75, 11.23, 8.21], [-0.31, 1.75, 8.26], [-1.63, 4.14, 8.15], [-3.07, 6.54, 8.21], [-0.35, 8.02, 10.33], [-0.29, 11.22, 8.24], [3.87, 0.92, 10.34], [2.43, 3.33, 10.34], [0.96, 5.62, 10.54], [2.28, 8.02, 10.69], [0.85, 10.34, 10.59], [6.71, 1.01, 10.4], [5.2, 3.28, 10.43], [3.8, 5.56, 10.48], [5.04, 7.99, 10.33], [3.71, 10.35, 10.65], [9.27, 0.99, 10.33], [7.92, 3.37, 10.44], [6.51, 5.69, 10.37], [7.81, 8.11, 10.52], [6.53, 10.42, 10.52], [11.88, 0.93, 10.48], [10.66, 3.4, 10.42], [9.2, 5.8, 10.5], [-2.98, 8.21, 10.47], [-4.41, 10.43, 10.33], [1.15, 1.03, 10.52], [-0.25, 3.26, 10.4], [-1.69, 5.79, 10.23], [5.18, 1.76, 8.27]], "top_of_the_easiest_route_A": [[5.61, 6.45, 21.14], [5.18, 9.52, 21.12], [2.74, 7.61, 21.11], [4.51, 7.86, 21.19], [11.26, 1.14, 21.0], [6.98, 1.46, 20.96], [1.95, 9.21, 21.02], [-1.27, 10.36, 20.98], [5.24, 1.58, 21.0], [2.8, -0.15, 21.0], [4.52, 0.0, 20.96], [4.64, 4.96, 21.06], [0.15, 5.29, 21.01], [2.03, 1.41, 20.97], [-1.24, 2.53, 21.11], [-1.59, 5.54, 21.11], [9.57, 3.73, 21.11], [-2.28, 3.93, 21.22], [-2.25, 8.92, 20.96], [6.96, 9.41, 21.05], [8.92, 5.37, 21.01], [7.89, 1.44, 22.43], [1.34, 10.04, 22.41], [10.64, 0.28, 22.38], [8.87, -0.08, 22.37], [2.16, 6.59, 22.36], [6.79, 6.45, 22.38], [4.59, 10.53, 22.36], [1.22, 5.18, 22.38], [1.6, 2.21, 22.44], [4.23, 4.0, 22.45], [2.43, 3.82, 22.38], [-4.42, 10.78, 22.41], [-0.33, 10.41, 22.4], [4.72, 2.36, 22.41], [-5.6, 9.54, 22.44], [8.48, 6.34, 22.39], [-2.73, 8.15, 22.43], [-4.55, 8.06, 22.38], [9.01, 2.8, 22.5], [-0.15, 2.51, 22.5], [-2.12, 6.49, 22.5], [-5.7, 11.15, 1.58], [-0.18, 1.79, 1.44], [-1.62, 4.13, 1.64], [-2.97, 6.34, 1.38], [-4.31, 8.73, 1.58], [-3.0, 11.2, 1.44], [2.47, 1.74, 1.69], [0.95, 4.2, 1.37], [-0.32, 6.56, 1.46], [-1.6, 8.89, 1.68], [-0.25, 11.19, 1.43], [5.17, 1.8, 1.44], [3.69, 4.16, 1.59], [2.48, 6.6, 1.52], [1.13, 8.88, 1.57], [2.54, 11.29, 1.57], [7.84, 1.79, 1.68], [6.49, 4.16, 1.58], [5.15, 6.51, 1.66], [3.84, 8.86, 1.64], [5.26, 11.12, 1.53], [10.74, 1.87, 1.39], [9.22, 4.05, 1.47], [7.77, 6.46, 1.53], [6.52, 8.82, 1.66], [5.79, 6.3, 12.48], [5.38, 9.48, 12.4], [3.23, 6.91, 12.53], [4.79, 7.82, 12.47], [11.2, 1.14, 12.38], [6.84, 1.28, 12.52], [2.03, 9.49, 12.07], [-1.41, 10.38, 12.42], [5.22, 1.81, 12.4], [-4.17, 11.54, 12.45], [4.35, 0.19, 12.48], [4.25, 5.4, 12.65], [0.14, 5.38, 12.52], [1.73, 1.22, 12.49], [-1.28, 2.56, 12.43], [-1.58, 5.52, 12.5], [9.33, 3.77, 12.47], [-2.44, 3.89, 12.49], [-2.33, 8.9, 12.5], [7.12, 9.23, 12.34], [8.98, 5.42, 12.54], [7.93, 1.4, 13.82], [1.48, 10.14, 13.64], [10.8, 0.16, 13.78], [9.03, 0.0, 13.68], [2.23, 6.73, 13.92], [6.63, 6.32, 13.96], [4.8, 10.36, 13.79], [1.15, 5.32, 13.87], [1.43, 2.27, 13.79], [3.9, 4.17, 13.88], [2.18, 3.88, 13.76], [-4.55, 10.68, 13.91], [-0.28, 10.32, 13.77], [4.73, 2.63, 13.87], [-5.54, 9.27, 13.83], [8.39, 6.24, 13.89], [-2.8, 8.01, 13.86], [-4.54, 7.84, 13.86], [8.93, 2.86, 13.9], [-0.31, 2.48, 13.87], [-2.08, 6.4, 13.91], [5.55, 6.4, 15.33], [5.24, 9.46, 15.26], [2.72, 7.68, 15.27], [4.5, 7.85, 15.24], [11.29, 1.02, 15.25], [6.98, 1.44, 15.29], [1.98, 9.3, 15.15], [-1.25, 10.33, 15.25], [5.22, 1.66, 15.27], [-4.07, 11.6, 15.29], [4.5, 0.02, 15.22], [4.47, 4.99, 15.33], [0.18, 5.36, 15.32], [1.97, 1.44, 15.26], [-1.29, 2.47, 15.3], [-1.59, 5.53, 15.33], [9.51, 3.73, 15.32], [-2.32, 3.91, 15.29], [-2.27, 8.88, 15.29], [7.0, 9.28, 15.26], [8.83, 5.35, 15.34], [7.98, 1.43, 16.71], [1.51, 10.15, 16.64], [10.8, 0.17, 16.7], [9.03, -0.0, 16.66], [2.21, 6.84, 16.73], [6.54, 6.4, 16.77], [4.74, 10.33, 16.7], [1.19, 5.38, 16.73], [1.5, 2.31, 16.7], [4.0, 4.12, 16.75], [2.23, 3.94, 16.72], [-4.58, 10.74, 16.72], [-0.25, 10.32, 16.68], [4.74, 2.51, 16.72], [-5.6, 9.28, 16.72], [8.31, 6.23, 16.75], [-2.79, 8.03, 16.72], [-4.56, 7.85, 16.74], [9.02, 2.87, 16.76], [-0.27, 2.47, 16.73], [-2.06, 6.41, 16.76], [5.55, 6.42, 18.21], [5.22, 9.48, 18.17], [2.74, 7.67, 18.17], [4.5, 7.86, 18.19], [11.31, 1.03, 18.14], [7.0, 1.45, 18.15], [2.01, 9.29, 18.11], [-1.24, 10.34, 18.12], [5.23, 1.63, 18.15], [-4.06, 11.59, 18.15], [4.51, 0.0, 18.12], [4.52, 4.98, 18.19], [0.2, 5.39, 18.17], [2.0, 1.44, 18.14], [-1.25, 2.49, 18.18], [-1.57, 5.55, 18.2], [9.54, 3.74, 18.2], [-2.29, 3.92, 18.21], [-2.27, 8.89, 18.15], [6.99, 9.31, 18.16], [8.79, 5.35, 18.18], [8.01, 1.44, 19.58], [1.52, 10.14, 19.57], [10.81, 0.19, 19.58], [9.05, -0.0, 19.61], [2.24, 6.81, 19.61], [6.56, 6.43, 19.63], [4.72, 10.34, 19.61], [1.2, 5.38, 19.6], [1.52, 2.32, 19.58], [4.03, 4.12, 19.63], [2.25, 3.94, 19.64], [-4.56, 10.74, 19.58], [-0.24, 10.33, 19.56], [4.74, 2.5, 19.58], [-5.61, 9.31, 19.6], [8.32, 6.23, 19.61], [-2.79, 8.03, 19.58], [-4.56, 7.86, 19.64], [9.04, 2.89, 19.64], [-0.26, 2.48, 19.63], [-2.05, 6.41, 19.64], [-4.33, 10.39, 3.74], [1.07, 0.99, 3.81], [-0.26, 3.35, 3.8], [-1.61, 5.7, 3.78], [-2.97, 8.03, 3.81], [-1.62, 10.47, 3.74], [3.87, 0.97, 3.76], [2.44, 3.34, 3.83], [1.08, 5.7, 3.65], [-0.25, 8.05, 3.77], [1.11, 10.45, 3.74], [6.49, 0.98, 3.73], [5.16, 3.35, 3.76], [3.78, 5.72, 3.79], [2.44, 8.09, 3.78], [3.85, 10.46, 3.76], [9.29, 1.04, 3.81], [7.92, 3.37, 3.79], [6.53, 5.69, 3.79], [5.17, 8.06, 3.83], [6.56, 10.42, 3.8], [11.98, 1.03, 3.64], [10.62, 3.37, 3.81], [9.28, 5.69, 3.65], [7.91, 8.03, 3.77], [-2.98, 9.62, 5.96], [2.45, 0.22, 5.97], [1.1, 2.56, 6.0], [-0.24, 4.92, 5.97], [-1.6, 7.26, 5.96], [-0.25, 9.63, 5.96], [5.2, 0.22, 6.0], [3.83, 2.56, 5.98], [2.46, 4.93, 5.97], [1.13, 7.28, 5.97], [2.46, 9.65, 5.97], [7.91, 0.24, 5.93], [6.56, 2.58, 5.97], [5.16, 4.91, 5.97], [3.8, 7.29, 6.02], [5.18, 9.64, 6.03], [10.63, 0.22, 6.0], [9.28, 2.58, 6.03], [7.89, 4.94, 5.99], [6.53, 7.27, 6.02], [-5.69, 9.63, 5.98], [-0.28, 0.21, 6.02], [-1.61, 2.56, 5.97], [-2.98, 4.94, 5.99], [-4.36, 7.27, 5.95], [-1.6, 8.84, 8.13], [-2.98, 11.19, 8.13], [2.48, 1.76, 8.22], [1.1, 4.15, 8.19], [-0.24, 6.5, 8.14], [1.11, 8.86, 8.19], [-0.19, 11.27, 8.15], [5.2, 1.79, 8.17], [3.82, 4.14, 8.19], [2.43, 6.49, 8.35], [3.77, 8.87, 8.24], [2.45, 11.19, 8.12], [7.92, 1.78, 8.22], [6.56, 4.13, 8.2], [5.16, 6.48, 8.19], [6.51, 8.85, 8.24], [5.19, 11.18, 8.3], [10.6, 1.76, 8.32], [9.27, 4.16, 8.22], [7.91, 6.53, 8.26], [-4.34, 8.84, 8.23], [-5.7, 11.22, 8.22], [-0.26, 1.76, 8.24], [-1.6, 4.16, 8.15], [-3.04, 6.54, 8.18], [-0.27, 8.06, 10.29], [-1.46, 10.41, 10.16], [3.97, 0.9, 10.39], [2.48, 3.34, 10.33], [0.94, 5.6, 10.56], [2.3, 7.91, 10.67], [2.64, 10.61, 10.61], [6.93, 0.86, 10.47], [5.27, 3.24, 10.41], [3.84, 5.53, 10.47], [5.06, 8.04, 10.34], [8.01, 3.37, 10.42], [6.54, 5.71, 10.4], [7.85, 8.1, 10.49], [6.57, 10.41, 10.54], [12.06, 0.94, 10.39], [10.72, 3.54, 10.37], [9.22, 5.81, 10.5], [-2.91, 8.22, 10.61], [-4.31, 10.46, 10.34], [1.21, 1.05, 10.5], [-0.2, 3.25, 10.41], [-1.66, 5.9, 10.26], [9.58, 1.12, 10.94]]}, "notes_on_the_results": {"doubts": ["For Mo as an interstitial, or on a site beside an interstitial Ir atom, at the interface: its highest hop along [-101] moves 4 atoms at once, by 10.2 Å in all, in a cell only 13.6 Å wide, so its barrier may depend on that width.", "For Mo as an interstitial, or on a site beside an interstitial Ir atom, at the interface: its highest hop along [1-21] moves 4 atoms at once, by 10.2 Å in all, in a cell only 13.6 Å wide, so its barrier may depend on that width."]}, "run_times": ["search for forms and paths on the learned potential PET-MAD, 24 runs (107 to 294 atoms): 2 to 2,182 s each on 8 vCPUs (AMD EPYC, AMD EPYC 9755, Intel Xeon).", "search for forms and paths on the learned potential PET-MAD, 2 runs (292 to 294 atoms): 20,053 to 31,386 s each on 16 vCPUs (AMD EPYC, Intel Xeon).", "force constants on the learned potential PET-MAD, from which DFT's optimiser starts, 28 runs (292 to 294 atoms): 98 to 938 s each on 8 vCPUs (AMD EPYC, AMD EPYC 9755, Intel Xeon).", "r²SCAN relaxations of forms, paths and saddles in the DFT code, 35 runs (292 to 294 atoms): 17 to 408 s each on one H100.", "r²SCAN single point, with a search for lower electronic states, in the DFT code, 19 runs (107 to 294 atoms): 45 to 147 s each on one H100.", "PBEsol stresses of the perfect crystal, for its lattice, in the DFT code (1 atoms): 5 s on 16 vCPUs (AMD EPYC).", "PBEsol single point, with a search for lower electronic states, in the DFT code, 11 runs (107 to 294 atoms): 23 to 68 s each on one H100.", "RPBE stresses of the perfect crystal, for its lattice, in the DFT code (1 atoms): 5 s on 16 vCPUs (AMD EPYC).", "RPBE single point, with a search for lower electronic states, in the DFT code, 11 runs (107 to 294 atoms): 26 to 63 s each on one H100.", "r²SCAN single point, with a search for lower electronic states, in the DFT code, 2 runs (108 to 293 atoms): 49 to 99 s each on one H200.", "PBEsol single point, with a search for lower electronic states, in the DFT code, 2 runs (108 to 293 atoms): 20 to 51 s each on one H200.", "RPBE single point, with a search for lower electronic states, in the DFT code, 2 runs (108 to 293 atoms): 27 to 45 s each on one H200.", "r²SCAN relaxations of forms, paths and saddles in the DFT code, 7 runs (107 to 108 atoms): 246 to 1,227 s each on 8 vCPUs (AMD EPYC, AMD EPYC 9755, Intel Xeon, Intel Xeon Platinum 8488C)."]}